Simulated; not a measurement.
{"formula": "C6H15BrN3NaO3", "space_group": "P31c", "property": "second-order optical susceptibility", "method": {"name": "r²SCAN perturbation theory to third order, for the electrons at low frequency with the ions held, on the structure from r²SCAN+rVV10", "program": "The DFT code, with our own scripts for the figures over directions", "known_error": "In our tests on 17 crystals with gaps over 1.5 eV in r²SCAN, a main entry was typically 15% from the one measured with infrared light and at worst 3 times it, in NaNO₂, and small entries were far rougher."}, "notes": ["The response has local fields but no excitons, and keeps r²SCAN's own gap, which is about 4.8 eV on its k-mesh, though a mesh can miss the band edges.", "d is half of χ⁽²⁾, in Voigt's notation with x along a and z along c. Symmetry, and Kleinman's at low frequency, gives the entries that aren't listed, and all change sign in the inverted crystal.", "A powder's d is Kurtz and Perry's root mean square over orientations, which ignores phase matching. The largest d is a size, without its sign.", "Miller's ratio is the powder's d over the cube of the mean linear susceptibility.", "The groups that contain hydrogen are held in one orientation here. In a real crystal such groups often turn or are disordered, which can average their share of the effect away.", "The remaining notes are on the crystal's structure and ground state.", "The gap in r²SCAN+rVV10 is typically 20 to 30% too narrow, by our tests."], "values": {"powder_d_pm_per_V": 0.4, "largest_d_with_pump_and_harmonic_polarised_alike_pm_per_V": 0.63, "light_polarised_for_that_d": "along c", "d_pm_per_V": {"d33": -0.63, "d11": 0.35, "d31": -0.1}, "refractive_indices_for_light_polarised": {"across c": 1.65, "along c": 1.618}, "miller_ratio_pm_per_V": 0.083}, "structure": {"cell": {"a": 7.984, "c": 8.732}, "sites": [["Na", "2b", "1/3", "2/3", -0.0035], ["C", "6c", 0.1402, 0.4986, 0.4018], ["C", "6c", 0.1619, 0.6909, 0.3509], ["O", "6c", 0.1317, 0.6867, 0.1893], ["N", "6c", 0.0505, 0.3904, 0.8583], ["H", "6c", 0.0565, 0.2695, 0.886], ["H", "6c", 0.0601, 0.4, 0.7422], ["H", "6c", 0.0493, 0.708, 0.4087], ["H", "6c", 0.0913, 0.781, 0.166], ["H", "6c", 0.1461, 0.5043, 0.5274], ["Br", "2a", 0, 0, 0.1014]], "relaxed_in": "r²SCAN+rVV10", "starting_structure": "a measured one from the Crystallography Open Database"}, "ground_state": {"method": "r²SCAN+rVV10", "program": "dft", "energy_above_hull_meV_per_atom": 130, "magnetic_order": "none"}, "run_times": {"this_property": ["r²SCAN DFPT Raman tensors and χ⁽²⁾ with their ground state (58 atoms, 2×2×2 k-mesh, 3×3×3 k-mesh for the density and further k-points of its own for the field's response): 1.8 min on 16 vCPUs (AMD EPYC)."]}}